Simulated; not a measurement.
{"formula": "KLaSiTe4", "space_group": "P2_1", "property": "spin–orbit splittings at the band edges", "method": {"name": "r²SCAN with spin–orbit coupling", "program": "dft", "known_error": "In our tests on 11 semiconductors with no atom heavier than tellurium, r²SCAN's split-off energies were typically 5% under the measured ones (in Carrier and Wei, arXiv:cond-mat/0403409), while its gaps are usually too narrow, and its spin splittings have had only one test against measurement (Sakano et al., arXiv:1205.3005)."}, "notes": ["The bands, and so the gap, were made self-consistent with spin–orbit coupling, with no atom moved.", "Coordinates of k are in the reciprocal axes of the conventional cell.", "The remaining notes are on the crystal's structure and ground state.", "The gap in r²SCAN+rVV10 is typically 20 to 30% too narrow, by our tests.", "With spin–orbit coupling a gap in r²SCAN+rVV10 is usually too narrow, so it needn't be nearer the real one than the gap without."], "values": {"r²SCAN_gap_without_the_coupling_eV": 1.61, "r²SCAN_gap_with_the_coupling_eV": 1.41, "valence_top_at": "near k = (0.04, 0, 0)", "conduction_bottom_at": "near k = (0.48, 0, −0.04)", "valence_spin_splitting_meV": 31, "valence_spin_splitting_coefficient_α_eV_Å": 0.43, "conduction_spin_splitting_meV": 7, "conduction_spin_splitting_coefficient_α_eV_Å": 0.11}, "structure": {"cell": {"a": 7.313, "b": 7.621, "c": 9.412, "beta": 107.9}, "sites": [["K", "2a", 0.2486, 0, 0.0608], ["La", "2a", 0.2305, -0.0014, 0.5545], ["Si", "2a", 0.217, 0.4621, 0.3151], ["Te", "2a", 0.0161, 0.7363, 0.275], ["Te", "2a", 0.0346, 0.7242, 0.741], ["Te", "2a", 0.4129, 0.456, 0.1413], ["Te", "2a", 0.4169, 0.4105, 0.5812]], "relaxed_in": "r²SCAN+rVV10", "starting_structure": "a guess, made by putting other elements into another crystal's structure, and relaxing or resizing it with learned potentials"}, "ground_state": {"method": "r²SCAN+rVV10", "program": "dft", "energy_above_hull_meV_per_atom": 0, "magnetic_order": "none"}, "notes_on_the_results": {"notes": ["Without the coupling, neither edge is a threefold level that lies clear of the other bands, so no split-off energy is given.", "Spins at the valence edge: the band's two branches lie 31 meV apart. The edge lies 0.038 Å⁻¹ from Γ, where time reversal makes them meet, and 6.2 meV higher than the band there. Near Γ they part by 2αk, with a linear coefficient α of 0.43 eV Å roughly along [1 0 0] and next to nothing across it. The spins keep mostly to one axis, roughly along [1 0 2]. Their component along it makes up 100% of their squared length, with each direction of k weighted by its splitting squared. Rashba's pattern makes up 54% of the spins' squared length, with the same weights.", "Spins at the conduction edge: the band's two branches lie 6.8 meV apart. The edge lies 0.039 Å⁻¹ from the zone-boundary point k = (0.5, 0, 0), where time reversal makes them meet, and 1.2 meV lower than the band there. Near that point they part by 2αk, with a linear coefficient α of 0.11 eV Å roughly along [1 0 −1], 0.09 roughly along [3 0 2], and next to nothing at right angles to both. The spins turn the opposite way to k as k goes round the point, in Dresselhaus's pattern. Their component along any one axis makes up at most 60% of their squared length, with each direction of k weighted by its splitting squared. Rashba's pattern makes up 1% of the spins' squared length, with the same weights."]}, "run_times": {"this_property": ["r²SCAN single point, 2 runs (14 atoms): 10 s (24 k-points) and 23 s (72 k-points) on 4 vCPUs (AMD EPYC).", "r²SCAN single point with band energies, 2 runs (14 atoms, 24 k-points): 23 s (bands at 26 k-points) and 38 s (bands at 75 k-points) on 16 vCPUs (Intel Xeon).", "r²SCAN single point with band energies (14 atoms, 24 k-points, bands at 10 k-points): 14 s on 4 vCPUs (AMD EPYC).", "r²SCAN+SOC single point with band energies (14 atoms, 24 k-points, with a search for the band edges over many further k-points): 2.9 min on 16 vCPUs (Intel Xeon).", "Together these used 66 vCPU-minutes."]}}